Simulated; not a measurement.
{"step": "H2O* → OH* + H*", "covered_by": "CH2CHCH2*, 3 in the cell, or 2.8 a nm²", "face": "Rh(211)", "about": "Part of a network of reactions for the thermal atomic layer deposition of Rh on itself. The slab was cut from the crystal at rev-vdW-DF2's lattice (a = 3.811 Å), and is 8.4 Å thick, with its lowest 50% of atoms held. It has (111) terraces three atoms wide, between (100) steps. In rev-vdW-DF2's tests of this slab with Cl, CO and an adatom, a finer k-mesh than the energies' moved an energy of adsorption by up to 0.02 eV (1.3%), a wider cell (where the site was the same) by 0.006 eV (0.4%), and more held layers by 0.03 eV (1.7%), where the percentages are of those energies' mean size. The clean slab has no moment in rev-vdW-DF2, but r²SCAN+rVV10 has a magnetic state that is 2 meV an atom lower, which isn't used.", "method": "Plane-wave PAW DFT in our DFT code. rev-vdW-DF2 made the structures and vibrations, from starts that learned potentials proposed, and r²SCAN+rVV10, optB88-vdW and RPBE are single points on those structures. optB88-vdW is close kin to rev-vdW-DF2, so their agreement shows little. RPBE has no dispersion, so it binds large fragments too weakly, to the slab and to each other. A star marks what is adsorbed. Energies are electronic, with no zero-point energy unless they say so. PET-MAD ran with D3 dispersion. The slab is Rh72, with its lowest 36 atoms held, in a cell of 1.07 nm² by 25 Å, with a dipole correction. Its k-mesh is 2×2 shifted for structures and 3×3 for energies, which are extrapolated from a Gaussian smearing of 0.2 eV. Each energy had a search for lower electronic states. rev-vdW-DF2's also tested for a magnet, and the other methods have spin only where it found one. In a bond or a structure the slab's atoms are marked (s) and the layer's (l), and z is from the slab's highest atom under the layer alone. Atoms count as bonded within 1.22 times the sum of their covalent radii plus 0.1 Å, and hollows of different stacking aren't told apart. Wavenumbers are with the slab held still, so by the reduced mass the stretch of a bond to one of its atoms is too low, by up to about half where that atom is much the lighter. The layer is held still too, so the stretch of a heavy atom's bond to one of its light atoms can be several times too low. The layer's copies are spectators, and whatever the equation names is added to them. Every structure has that same count, which stay whole on the slab but are arranged anew, and its energy is taken against the layer alone, as its own search arranged it, which needn't be the lowest way. What is added can squeeze the spectators into the rest of a small cell, which can cost more than on a wide face at this coverage. Only a metal atom that is added, bare or in a complex, may bond to spectators, and not if one of its ligands is their like. Any other bond to one counts as another species, and so as another step. Whether such a layer would form, or last at a process's temperature, isn't tested here. Each reactant and product is at its lowest found, in a cell of its own with the whole layer.", "the_layer_alone_in_rev-vdW-DF2": {"copies_by_their_bonds": {"C to 1 Rh (×3)": 3}}, "search": "The learned potential PET-MAD began 18 scans and 40 guesses with the bonds half made, tried tops in 64 further arrangements of the spectators, and refined the lowest. DFT tried 3 of its lowest paths, and a lower one may exist. Moves between sites, of the spectators too, are taken to be faster than the step.", "known_errors": ["Against 15 barriers of small molecules on Ru, Rh, Ir and NiAl, derived from measurements (three are those of functionals that match molecular beams, one of them RPBE), the mean absolute error was 0.41 eV (46% of the mean size) in rev-vdW-DF2, 0.50 (55%) in r²SCAN+rVV10, 0.35 (39%) in optB88-vdW and 0.16 (18%) in RPBE. On average rev-vdW-DF2 put the 7 from the gas 0.56 eV (77%) too low, the 5 splittings on the surface 0.29 eV (31%) too low and the 3 recombinations 0.28 eV (22%) too high. In rev-vdW-DF2, 29 differences between them of over 0.2 eV (0.87 on average) were 58% off, and 86% had the right sign. So rev-vdW-DF2 missed our pass mark (0.2 eV and 25%, with differences under 50% off and 85% right in sign). RPBE met it. Trends between faces are barely tested. No measured case had a halogen, a precursor or a large ligand, or was on Mo or a silicide.", "That check is of clean faces. Among spectators only two values were checked, water's binding among O on Ru and CO's barrier to burning among O on Rh (with 0.44 of a layer, against the measured 0.5), and the mean absolute error was 0.18 eV (20% of the mean size) in rev-vdW-DF2, 0.33 (37%) in r²SCAN+rVV10, 0.18 (21%) in optB88-vdW and 0.27 (30%) in RPBE. These are too few for a pass.", "A lower arrangement may exist. A fragment that is no step's reactant has seldom had such a start.", "Of 161 random states and tops on covered faces, a search twice as long from another seed found one lower by over 0.1 eV for 29 (18%), by 1.12 eV at most, and only a higher one for 25. It found one for 1 of the 2 that had none.", "In 14 random cases with no spin in the narrower cells, VASP's r²SCAN+rVV10 gave the saddles' heights over their two ends within 0.008 eV of this program's on average (1.0% of their mean size), and 0.04 eV at worst."], "outcome": "The top is a saddle that was converged on DFT's forces, with a negative curvature along its mode. DFT relaxations from its two sides gave the structures before and after it. Those could stop at 0.05 eV/Å, so either may be a shelf and no true minimum.", "top_above_the_reactants_eV": {"covered": {"rev-vdW-DF2": 0.71, "r²SCAN+rVV10": 0.77, "optB88-vdW": 0.73, "RPBE": 0.78, "range": "0.07 eV, 9% of their mean size (0.06 eV without RPBE)"}, "clean": {"rev-vdW-DF2": 0.64, "r²SCAN+rVV10": 0.65, "optB88-vdW": 0.69, "RPBE": 0.86}}, "top_above_the_free_molecule_eV": {"covered": {"rev-vdW-DF2": 0.26, "r²SCAN+rVV10": 0.15, "optB88-vdW": 0.25, "RPBE": 0.88, "range": "0.73 eV, 190% of their mean size (0.11 eV without RPBE)", "signs": "agree"}, "clean": {"rev-vdW-DF2": -0.01, "r²SCAN+rVV10": -0.15, "optB88-vdW": 0.04, "RPBE": 0.63}}, "top_above_the_products_eV": {"covered": {"rev-vdW-DF2": 0.96, "r²SCAN+rVV10": 1.09, "optB88-vdW": 0.95, "RPBE": 0.8, "range": "0.29 eV, 31% of their mean size (0.14 eV without RPBE)"}, "clean": {"rev-vdW-DF2": 1.13, "r²SCAN+rVV10": 1.23, "optB88-vdW": 1.18, "RPBE": 1.26}}, "reaction_energy_eV": {"covered": {"rev-vdW-DF2": -0.24, "r²SCAN+rVV10": -0.32, "optB88-vdW": -0.22, "RPBE": -0.01, "range": "0.31 eV, 157% of their mean size (0.10 eV without RPBE)", "signs": "too near zero to tell"}, "clean": {"rev-vdW-DF2": -0.49, "r²SCAN+rVV10": -0.58, "optB88-vdW": -0.49, "RPBE": -0.4}}, "rise_of_the_top_from_the_clean_face_eV": {"rev-vdW-DF2": 0.27, "r²SCAN+rVV10": 0.3, "optB88-vdW": 0.21, "RPBE": 0.24, "range": "0.09 eV, 35% of their mean size (0.09 eV without RPBE)", "signs": "agree"}, "rates": {"about": "By transition-state theory, at kT/h over the highest in free energy of the top and the two sides, with no tunnelling, diffusion or count of equivalent paths. Where two fragments meet, a constant is per site, and is to be multiplied by both coverages. The adsorbate's atoms vibrate harmonically on a rigid slab, with imaginary modes and those under 50 cm⁻¹ raised to that, which understates the entropy of what is loosely bound. They leave out the layer's own vibrations and the entropy of its arrangements.", "°C": [200, 300, 400], "forward": {"rev-vdW-DF2_zero_point_change_to_the_top_eV": -0.18, "rev-vdW-DF2_prefactor_over_the_top_at_300_°C_per_s": "1.7e+12", "log10_rate_constant_per_s": {"rev-vdW-DF2": [6.5, 7.5, 8.3], "r²SCAN+rVV10": [6.0, 7.1, 7.9], "optB88-vdW": [6.3, 7.4, 8.1], "RPBE": [5.8, 6.9, 7.8], "range": [0.7, 0.6, 0.5], "range_without_RPBE": [0.5, 0.4, 0.4]}}, "backward": {"rev-vdW-DF2_zero_point_change_to_the_top_eV": -0.07, "rev-vdW-DF2_prefactor_over_the_top_at_300_°C_per_s": "2.0e+13", "log10_rate_constant_per_s": {"rev-vdW-DF2": [3.8, 5.5, 6.8], "r²SCAN+rVV10": [2.4, 4.4, 5.8], "optB88-vdW": [3.8, 5.6, 6.8], "RPBE": [5.5, 6.9, 8.0], "range": [3.1, 2.5, 2.2], "range_without_RPBE": [1.4, 1.2, 1.0]}}, "from_the_gas": {"about": "Of an ideal gas that is trapped at every collision, and then either leaves or takes this step, on 15 sites a nm². It assumes a free way to where the path begins, which may be a ready hole in the layer, so the real chance may be orders of magnitude lower.", "collisions_per_site_and_s_at_10_Pa": [19000.0, 17000.0, 16000.0], "log10_chance_per_collision_if_the_way_in_is_free": {"rev-vdW-DF2": [-4.4, -4.1, -3.8], "r²SCAN+rVV10": [-3.3, -3.1, -3.0], "optB88-vdW": [-4.4, -4.0, -3.8], "RPBE": [-11.0, -9.5, -8.4], "range": [7.7, 6.4, 5.4], "range_without_RPBE": [1.1, 1.0, 0.8]}}}, "in_rev-vdW-DF2": {"apart": {"H2O*": "O to 1 Rh", "H*": "H to 3 Rh", "OH*": "O to 2 Rh"}, "along_the_path": {"before": {"eV_against_the_top_on_the_structures_mesh": -0.75, "parting_O1–H3_Å": 0.99, "bonded": "O to 1 Rh"}, "top": {"eV_against_the_top_on_the_structures_mesh": 0.0, "parting_O1–H3_Å": 1.58, "bonded": "O to 1 Rh; H to 1 Rh"}, "after": {"eV_against_the_top_on_the_structures_mesh": -0.62, "parting_O1–H3_Å": 4.38, "bonded": "O to 2 Rh; H to 3 Rh"}}, "at_the_top": {"bonds_to_the_slab_Å": {"O1–Rh(s)": [2.09], "H3–Rh(s)": [1.68]}, "own_bonds_Å": {"O1–H2": 0.98}, "bader_charge_e": -0.31, "bader_charges_e": {"O1": -0.98, "H2": 0.52, "H3": 0.15}, "work_function_eV": {"the_layer_alone": 4.25, "with_it": 4.36}, "wavenumbers_cm-1": "459i 108 257 274 414 673 772 1125 3576", "to_the_nearest_spectators_Å": ["H2–H(l) 2.22", "H3–H(l) 2.31", "O1–H(l) 2.76"], "structure_Å": "O1 0.00 0.00 1.18; H2 -0.96 0.16 1.29; H3 -0.05 -1.20 0.16; Rh(s) 0.36 0.77 -0.73; Rh(s) 0.00 -1.78 -1.41; H(l) -2.66 -0.88 2.28; H(l) -0.13 -2.49 2.08; H(l) 1.72 1.73 2.47"}}, "doubts": ["The barrier to getting through the layer from the gas has no estimate here, and may be what limits this step."], "run_times": ["a search for a fragment's layers with the learned potential PET-MAD (152 atoms): 5,100 s on 16 vCPUs (AMD EPYC).", "anneals by molecular dynamics, and relaxations with a learned potential, and not DFT (96 atoms): 37 s on one shared H100.", "relaxations with a learned potential, and not DFT (96 atoms): 2 s on one shared H100.", "rev-vdW-DF2 relaxation of a slab in our DFT code, 4 runs (96 atoms): 194 to 557 s each on 16 vCPUs (AMD EPYC).", "rev-vdW-DF2 single point on a slab in our DFT code, with a search for lower electronic states, 4 runs (96 to 99 atoms): 27 to 535 s each on 16 vCPUs (AMD EPYC, Intel Xeon).", "a search for a fragment's poses with the learned potential PET-MAD (75 atoms): 147 s on 16 vCPUs (AMD EPYC).", "a search for a step's saddles with the learned potential PET-MAD, 2 runs (75 to 99 atoms): 1,080 to 1,135 s each on 16 vCPUs (AMD EPYC, Intel Xeon).", "a search for a fragment's poses among spectators with the learned potential PET-MAD (99 atoms): 738 s on 16 vCPUs (Intel Xeon).", "rev-vdW-DF2 search for a saddle and its ends in our DFT code, with the learned potential PET-MAD choosing the steps (99 atoms): 2,895 s on 16 vCPUs (Intel Xeon).", "r²SCAN+rVV10 single point on a slab in our DFT code, with a search for lower electronic states, 2 runs (96 to 99 atoms): 408 to 517 s each on 16 vCPUs (Intel Xeon).", "optB88-vdW single point on a slab in our DFT code, with a search for lower electronic states, 2 runs (96 to 99 atoms): 129 to 161 s each on 16 vCPUs (Intel Xeon).", "RPBE single point on a slab in our DFT code, with a search for lower electronic states, 2 runs (96 to 99 atoms): 43 to 71 s each on 16 vCPUs (AMD EPYC, Intel Xeon).", "rev-vdW-DF2 force constants of an adsorbate by finite differences in our DFT code (99 atoms): 409 s on 16 vCPUs (Intel Xeon)."]}